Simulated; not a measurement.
{"formula": "MgSiN2", "space_group": "Pna2_1", "property": "refractive index and optical absorption", "method": {"name": "r²SCAN by independent particles, moved to HSE06's gap, without excitons, local fields, phonons or spin–orbit coupling", "program": "dft", "known_error": "In our tests on 54 crystals with direct gaps over 1.2 eV, it missed the refractive index measured below the gap by 3% on average, while Abbe numbers were about a quarter too high, and absorption near the edge was often only half the measured."}, "notes": ["The remaining notes are on the crystal's structure and ground state.", "The gap in r²SCAN is typically 20 to 30% too narrow, by our tests."], "caution": "The crystal's structure or ground state is in some doubt; see the notes after the results.", "values": {"refractive_index_at_long_wavelengths": 1.97, "electronic_permittivity": 3.87, "refractive_index_at_589_nm": 2.0, "refractive_index_at_589_nm_by_polarisation": {"along a": 2.0, "along b": 1.99, "along c": 2.01}, "birefringence_at_long_wavelengths": 0.019, "birefringence_at_589_nm": 0.021, "abbe_number": 45, "onset_of_direct_absorption_at_1_per_μm_eV": 6.14, "onset_above_band_gap_eV": 0.61, "onset_of_direct_absorption_at_10_per_μm_eV": 6.71, "direct_absorption_at_589_nm_per_μm": 0, "efficiency_of_an_ideal_solar_cell_0.5_μm_thick_by_direct_absorption_percent": 0.0}, "structure": {"cell": {"a": 5.271, "b": 6.454, "c": 4.985}, "sites": [["Mg", "4a", 0.0846, 0.1228, 0], ["Si", "4a", 0.0701, 0.6255, 0.0124], ["N", "4a", 0.0484, 0.5953, 0.3594], ["N", "4a", 0.1094, 0.1557, 0.423]], "relaxed_in": "r²SCAN", "starting_structure": "a calculated one from the Materials Project"}, "measured": ["The measured optical gap is 5.77 eV, fitted as an indirect gap, at an unstated temperature, from a Tauc plot of transmittance, on a film, taken here to be of the form with space group Pna2_1 (Hu et al., arXiv:2504.00875, 2025).", "A measured optical gap includes the effect of vibrations, which usually narrow it, by as much as 1 eV in the widest gaps. The exciton's binding lowers it too, and only some calculations include that. It can lie above a calculated one where the gap is indirect or forbidden, or where it is read from a Tauc plot, which depends on the kind of transition that is assumed."], "ground_state": {"method": "r²SCAN", "program": "dft", "energy_above_hull_meV_per_atom": 0, "magnetic_order": "none"}, "notes_on_the_results": {"notes": ["Every transition is moved up by 0.80 eV, which makes the least direct gap 5.98 eV, as in HSE06. The band gap in HSE06 is 5.53 eV, and without phonons nothing is absorbed between the two.", "The transition across r²SCAN's least direct gap, at Γ, is forbidden or nearly so: its Kane energy 2|p|²/m is under 0.01 eV. The first transition at that point whose mean Kane energy is 1 eV or more lies 0.09 eV higher.", "Some polarisation reaches 1 per μm at 6.08 eV, and at 6.38 eV all of them do, a spread of 0.30 eV. By axis, it is first reached at 6.24 eV along a, 6.38 eV along b and 6.08 eV along c.", "Up to 13 eV, the mean ε₂, smoothed, has peaks of 6.5 at 8.4 eV and 5.4 at 11.1 eV.", "The onsets share the error of HSE06's gap. In our tests on crystals other than halides to which it gave 4 to 6 eV, HSE06 missed 14 measured band gaps by 0.4 eV on average, nearly always too narrow, and 28 edges of absorption by as much, either way.", "The remaining notes are on the crystal's structure and ground state.", "Learned potentials relaxed some other structures of this formula and put them higher, and DFT didn't calculate them, so one may still be lower."]}, "run_times": {"this_property": ["HSE06 single point with band energies (16 atoms, 36 k-points, bands at 1 k-point): 28 s on 16 vCPUs (AMD EPYC).", "r²SCAN single point with independent-particle optics, 2 runs (16 atoms, 96 k-points): 32 s (1 k-point for the optics, 28 empty bands) and 8.0 min (41 empty bands) on 4 vCPUs (Intel Xeon).", "Together these used 42 vCPU-minutes."]}}